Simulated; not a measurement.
{"formula": "CaZn(CO3)2", "space_group": "R-3", "property": "point defect", "of": {"defect": "Zn on Ca's site"}, "method": {"name": "HSE06 supercell at one k-point, with the atoms held where r²SCAN left them after a search in PBEsol, and corrected for its size", "program": "VASP 6.6.1, with our DFT code for the band gap and the permittivities, and pydefect 0.10.1 for the correction"}, "notes": ["Charges from +2 to −2 were calculated, in a supercell of 80 atoms whose images lie 9.6 Å apart. There, at one mean-value k-point, away from Γ, VASP relaxed 15 defect structures with PBEsol, and then, with r²SCAN, the best at each charge that the defect held. A relaxation stops, often at its first step in the second functional, once it is predicted to gain under 4 meV more in the first or 8 meV in the second, and that gain is counted. One that runs out of steps may have up to 50 meV left. The size correction (after Kumagai and Oba) uses a static permittivity of 8.0 to 9.9 by axis.", "An electron that might trap itself beside it wasn't sought.", "The remaining notes are on the crystal's structure and ground state.", "The gap in r²SCAN is typically 20 to 30% too narrow, by our tests."], "caution": "Some of these results are doubtful; see the notes after them.", "structure": {"cell": {"a": 4.812, "c": 16.017}, "sites": [["Ca", "3a", 0, 0, 0], ["Zn", "3b", 0, 0, 0.5], ["C", "6c", 0, 0, 0.2423], ["O", "18f", 0.0275, 0.2799, 0.2436]], "relaxed_in": "r²SCAN", "starting_structure": "a calculated one from the Materials Project"}, "values": {"stable_charges": null, "transition_levels": null}, "ground_state": {"method": "r²SCAN", "program": "our DFT code", "energy_above_hull_meV_per_atom": 1, "magnetic_order": "none"}, "notes_on_the_results": {"notes": ["VASP then ran HSE06 on four of the defect's structures and on the perfect cell, with the atoms held. Those are the states that were stable in r²SCAN or might become so, and the hybrid hasn't tested any other charge. The valence-band top is the perfect cell's highest level, moved by r²SCAN's step from its k-point to the true top, and the gap of 6.2 eV is HSE06's by our DFT code.", "Its levels in HSE06 aren't settled, since the study in r²SCAN, with self-interaction taken out, traps a hole on it, and the hybrid binds it less than that study does, and by under 0.6 eV if at all, on a structure from that study.", "Counting from the valence-band top, the study from r²SCAN's energies, in the same gap, has (+1/0) at 0.82 eV; (0/−2) at 5.71 eV. That study's energy at a charge of +1 isn't plain r²SCAN's, whose self-interaction tends to spread a carrier. The trapped hole's energy is taken from its orbital, as calculated in the same structure without that carrier. Not all of that study's levels are settled.", "These further numbers aren't settled. By HSE06's own states, at +1, 0, −1 and −2, (+1/0) lies 0.03 eV above the valence-band top, and (0/−2) lies 0.39 eV below the conduction-band bottom."], "on_the_method": {"known_error": "This sort of defect wasn't checked systematically, but donors' levels deeper than 0.1 eV were 0.3 eV from measured ones on average, and anion vacancies' 0.5 eV."}}, "run_times": {"this_property": ["Our DFT code, r²SCAN single point (10 atoms, 98 k-points): 5 s on 4 vCPUs (AMD EPYC).", "Our DFT code, HSE06 single point with band energies (10 atoms, 4×4×4 k-mesh, bands at 2 k-points): 18 s on 16 vCPUs (AMD EPYC).", "Our DFT code, r²SCAN single point with band energies (10 atoms, 196 k-points, bands at 4 k-points): 7 s on 4 vCPUs (AMD EPYC).", "Our DFT code, r²SCAN DFPT Γ-point phonons, permittivity and Born charges with their ground state (10 atoms, 98 k-points, further k-points of its own for the field's response): 14 s on 16 vCPUs (AMD EPYC).", "pydefect, finite-size charge corrections, 20 runs: 1 to 4 s each on 4 vCPUs (AMD EPYC), summing to 42 s.", "Its runs, timed or not, include those on the perfect crystal, and the semilocal search for the defect's structures."]}}